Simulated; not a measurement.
{"formula": "SrV13O18", "space_group": "P1", "property": "a calculation that gave no result", "of": {"calculation": "a slab", "settings": {"faces": 3, "most_electrons": 3000, "hybrid_electrons": 1200, "states": true, "thickness": 12, "hybrid": true}, "face": "(1 -1 1)", "cut": "2 of 2"}, "method": {"name": "a slab, for the crystal as relaxed in r²SCAN+U (U = 1 eV on V)", "program": "dft"}, "notes": ["The remaining notes are on the crystal's structure and ground state.", "In our tests on oxides, the gap in r²SCAN with a U missed measured ones by 0.5 eV on average, and was about as often too wide as too narrow.", "r²SCAN+U can choose the wrong magnetic order, or give one to a crystal that really has none.", "With a U, an order of the d orbitals can distort a crystal far more than it really does."], "structure": {"cell": {"a": 7.136, "b": 7.753, "c": 7.77, "alpha": 110.53, "beta": 107.2, "gamma": 108.67}, "sites": [["Sr", "1a", 0, 0, 0], ["V", "1a", 0.0537, 0.1978, 0.4991], ["V", "1a", 0.1024, 0.6746, 0.1858], ["V", "1a", 0.234, 0.6434, 0.584], ["V", "1a", 0.329, 0.5727, 0.943], ["V", "1a", 0.3662, 0.0501, 0.619], ["V", "1a", 0.4249, 0.5103, 0.3079], ["V", "1a", 0.4872, 0.9987, 0.989], ["V", "1a", 0.5568, 0.4887, 0.6765], ["V", "1a", 0.6064, 0.9557, 0.368], ["V", "1a", 0.6492, 0.4276, 0.052], ["V", "1a", 0.7453, 0.3729, 0.4178], ["V", "1a", 0.8635, 0.3087, 0.7937], ["V", "1a", 0.9244, 0.8115, 0.4909], ["O", "1a", 0.0399, 0.4603, 0.6765], ["O", "1a", 0.0878, 0.9371, 0.3538], ["O", "1a", 0.1522, 0.4205, 0.0463], ["O", "1a", 0.2012, 0.9016, 0.7418], ["O", "1a", 0.255, 0.3772, 0.4229], ["O", "1a", 0.3149, 0.828, 0.1012], ["O", "1a", 0.3624, 0.3302, 0.7753], ["O", "1a", 0.3889, 0.7817, 0.4429], ["O", "1a", 0.4591, 0.2623, 0.1531], ["O", "1a", 0.5135, 0.7357, 0.8428], ["O", "1a", 0.5809, 0.2197, 0.5377], ["O", "1a", 0.6148, 0.6808, 0.2202], ["O", "1a", 0.6596, 0.1625, 0.8771], ["O", "1a", 0.7246, 0.6392, 0.5692], ["O", "1a", 0.7694, 0.1123, 0.2525], ["O", "1a", 0.8339, 0.5682, 0.9308], ["O", "1a", 0.8835, 0.0635, 0.63], ["O", "1a", 0.9389, 0.5455, 0.3219]], "relaxed_in": "r²SCAN+U (U = 1 eV on V)", "starting_structure": "a calculated one from the Materials Project"}, "ground_state": {"method": "r²SCAN+U", "program": "dft", "energy_above_hull_meV_per_atom": 4, "magnetic_order": "antiferromagnetic"}, "notes_on_the_results": {"notes": ["The slab of (1 -1 1) gave no values. A run needed more time or memory than it was given.", "The remaining notes are on the crystal's structure and ground state.", "The crystal's relaxation began in space group R-3 with 32 atoms in the primitive cell, and didn't keep that symmetry."]}, "run_times": {"this_calculation": ["The learned potential PET-OMat, first guess at the structure, which DFT may not use (64 atoms): 11 s on 4 vCPUs (Intel Xeon).", "The learned potential PET-OMat, screening and relaxations of candidate slabs, 6 runs: from 10 s (at most 96 atoms) to 13 min (at most 200 atoms, 11 faces) on 16 vCPUs (AMD EPYC), summing to 25 min.", "r²SCAN+U single point, unfinished, 2 runs (320 atoms, spin-polarised, cell with vacuum): 5.9 h (28 k-points) and 6.5 h (8 k-points) on 32 vCPUs (Intel Xeon).", "r²SCAN+U single point, 5 runs (320 atoms, spin-polarised, cell with vacuum): from 36 min (8 k-points) to 3.1 h (9 k-points) on 32 vCPUs, summing to 11 h.", "r²SCAN+U single point, 3 runs (64 atoms, spin-polarised): from 3.3 min to 3.8 min (both of those: 64 k-points) on 16 vCPUs (AMD EPYC), summing to 11 min.", "r²SCAN+U single point, out of memory, 5 runs (320 atoms, spin-polarised, cell with vacuum): from 30 s (25 k-points) to 2.6 min (9 k-points) on 32 vCPUs (Intel Xeon), summing to 5.3 min.", "r²SCAN+U single point with band energies, 2 runs (64 atoms, bands at 1 k-point, spin-polarised): 45 s (12 k-points) and 97 s (32 k-points) on 16 vCPUs (AMD EPYC).", "HSE06 single point with band energies (64 atoms, 8 k-points, bands at 3 k-points, spin-polarised): 4.7 min on 32 vCPUs (AMD EPYC).", "Together these used 753 vCPU-hours."]}}